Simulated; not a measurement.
{"formula": "Rb2K3OsO6", "space_group": "C2/m", "property": "electric field gradients and quadrupole couplings", "method": {"name": "r²SCAN", "program": "dft", "known_error": "These runs use the DFT code's usual PAW data, as the ground state did."}, "notes": ["The gradients are for atoms at rest. Vzz is the tensor's principal value of largest size. A coupling is the size of eQVzz/h, for the isotope's tabulated quadrupole moment Q (Stone, IAEA, INDC(NDS)-0833, 2021). A site's number counts its element's sites in the structure's order.", "Spin–orbit coupling is left out, which can move the gradients at and beside Os. In our tests it moved some heavy elements' by next to nothing, and Bi's in Bi₂Se₃ by over half.", "We haven't compared a gradient at Os with measurement, so the known error doesn't cover it.", "The gradients are those of the magnetic state, whose order, uneven filling of the orbitals or slight distortion can give a site a gradient or an asymmetry that the structure's symmetry forbids. Where it makes a site's atoms differ, the largest is given. An NQR line leaves out the hyperfine field of that order, which would split it.", "The gradient at Os depends on how its open d shell is filled, which spin–orbit coupling, left out here, can change. In our tests on four salts of Fe with nearly degenerate d orbitals, the splittings were mostly 1.6 to 3 times too large.", "The remaining notes are on the crystal's structure and ground state.", "The magnetic orders were compared without spin–orbit coupling, which is strong on Os, and can change which is lowest.", "r²SCAN can choose the wrong magnetic order, or give one to a crystal that really has none."], "caution": "Some of these results are doubtful; see the notes after them.", "structure": {"cell": {"a": 6.572, "b": 11.328, "c": 6.14, "beta": 111.2}, "sites": [["Rb", "4g", 0, 0.1669, 0], ["K", "2c", 0, 0, 0.5], ["K", "4h", 0, 0.3381, 0.5], ["Os", "2b", 0, 0.5, 0], ["O", "4i", 0.3292, 0, 0.1847], ["O", "8j", 0.1842, 0.3797, 0.1982]], "relaxed_in": "r²SCAN", "starting_structure": "a calculated one from the Alexandria database"}, "values": {"sites": {"Rb": {"Vzz_1e21_V_per_m2": 10.5, "asymmetry": 0.15, "isotope": "87Rb", "quadrupole_coupling_size_MHz": 33.8, "highest_NQR_line_MHz": 17.0}, "K1": {"Vzz_1e21_V_per_m2": -7.72, "asymmetry": 0.67, "isotope": "39K", "quadrupole_coupling_size_MHz": 11.3, "highest_NQR_line_MHz": 6.04}, "K2": {"Vzz_1e21_V_per_m2": -4.11, "asymmetry": 0.38, "isotope": "39K", "quadrupole_coupling_size_MHz": 5.99, "highest_NQR_line_MHz": 3.07}, "Os": {"Vzz_1e21_V_per_m2": 17.6, "asymmetry": 0.07, "Vzz_axis": "towards a neighbouring O", "isotope": "189Os", "quadrupole_coupling_size_MHz": 366, "highest_NQR_line_MHz": 183}, "O1": {"Vzz_1e21_V_per_m2": 2.62, "asymmetry": 0.09, "isotope": "17O", "quadrupole_coupling_size_MHz": 1.62, "highest_NQR_line_MHz": 0.485}, "O2": {"Vzz_1e21_V_per_m2": 6.15, "asymmetry": 0.94, "isotope": "17O", "quadrupole_coupling_size_MHz": 3.81, "highest_NQR_line_MHz": 1.02}}}, "ground_state": {"method": "r²SCAN", "program": "dft", "energy_above_hull_meV_per_atom": 12, "magnetic_order": "antiferromagnetic"}, "notes_on_the_results": {"notes": ["By Löwdin's projections in the DFT code, Os's d orbitals hold 5.50 electrons, and dxy + dx²−y² − (dxz + dyz)/2 − dz² is +0.40, with z along the axis of Vzz. These counts move charge from anions to cations, so they compare only between sites with like neighbours, and to about 0.03 electron. A positive imbalance makes Vzz more positive, but uneven p orbitals, which aren't counted, often outweigh it.", "Where the asymmetry is near 1, Vzz's sign and axis say little.", "The remaining notes are on the crystal's structure and ground state.", "Without a U, the gap in r²SCAN of a compound with moments on an open d shell can be several times too narrow."]}, "run_times": {"this_property": ["r²SCAN single point with electric field gradients (24 atoms, 256 k-points, spin-polarised): 60 s on 16 vCPUs (Intel Xeon).", "r²SCAN single point (24 atoms, 256 k-points, spin-polarised): 84 s on 16 vCPUs (AMD EPYC).", "Together these used 38 vCPU-minutes."]}}